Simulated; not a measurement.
{"material": "amorphous Zr₀.₇Si₀.₃O₁.₇₁N₀.₁₉ on GaN", "family": "amorphous insulators on GaN and silicon carbide", "design": {"channel": "GaN", "host": "Zr", "guest": "Si", "share": 0.3, "nitrogen": 0.1}, "what": "one periodic stack of amorphous Zr₀.₇Si₀.₃O₁.₇₁N₀.₁₉ and GaN(0001), with two interfaces", "formula": "Ga120Zr26H18N128O71Si11", "method": "Quenched from the melt with the learned potential PET-MAD, and partly relaxed in r²SCAN with the channel's inner planes held. The barriers use this stack's line-up, HSE06 edges for the channel, and dielectric-dependent PBE0 edges for the vibrating glass. The channel is two mirrored halves, whose backs are capped with hydrogen and face each other across a gap.", "check_against_measurements": {"summary": "Barriers for holes were compared with 18 photoemission values from three groups, mostly of simple oxides on GaN. A change of insulator within one group's values was 0.63 eV off, against 1.03 eV for predicting no change, but among the metal oxides alone it was hardly better than predicting no change. Barriers for electrons failed the same check (1.6 eV off, no better than no change), and oxynitrides, the interface's own dipole and the other properties are unchecked.", "properties": {"barrier for holes": {"bar": "missed, with an error in a change of 0.63 eV, where 0.5 was allowed and predicting no change gives 1.03", "least_change_taken_as_resolved": "0.65 eV"}}, "failed": {"barrier for electrons": "an error in a change of 1.63 eV, against a bar of 0.50 and 1.60 for predicting no change"}}, "known_limit": "Against 12 measured cases on GaN and SiC, ten of this method's conduction edges were within about 0.8 eV, as often high as low. MgO's was about 3 eV too low, and that of an oxide of Al and Ti 1.5 eV too high. So a change in the barrier for electrons between insulators was no better than predicting none.", "caveats": ["By our own rule, a cell is partly crystallised if its cations' strongest Bragg peak is over half a perfect crystal's. Glassy ones have 0.15 to 0.4 of it, and some lie between.", "The hybrid's gaps of these glasses can miss those of real films by about 2 eV either way. Silica's is 9.9 eV against a measured 8.9 (Afanas'ev and Stesmans, 2000), and MgO's barriers on GaN are 2.3 eV for holes and 0.1 for electrons, against a measured 1.2 and 2.8 (Supardan and colleagues, 2019)."], "against_photoemission": "This very pair wasn't compared. In the check's ZrO₂ on GaN, the insulator's conduction edge over the channel's valence edge is 0.32 eV below one group's measured value, and the barrier for holes is 0.75 eV above one group's measured value. Nitrogen moves the valence edge, and this design may miss by another amount.", "quench_ps": 14.1, "partly_crystallised": false, "strongest_bragg_peak_of_the_cations": 0.331, "barriers_ev": {"electrons": 1.429, "holes": 1.1}, "r2scan_gap_at_one_k_point_ev": 2.078, "largest_force_left_ev_angstrom": 0.107, "structure_from_learned_potential": {"lattice_angstrom": [[9.567, 5.524, 0.0], [-9.567, 5.524, 0.0], [0.0, 0.0, 44.715]], "sites_fractional": [["Ga", 0.0033, 0.5059, 0.6274], ["Ga", 0.1739, 0.8388, 0.6273], ["Ga", 0.0075, 0.0076, 0.6281], ["Ga", 0.1674, 0.3365, 0.6284], ["Ga", 0.3387, 0.6686, 0.6282], ["Ga", 0.3374, 0.1776, 0.6321], ["Ga", 0.5118, 0.5108, 0.6259], ["Ga", 0.6711, 0.8365, 0.626], ["Ga", 0.5005, 0.0032, 0.6262], ["Ga", 0.6686, 0.3359, 0.6272], ["Ga", 0.8404, 0.6747, 0.6253], ["Ga", 0.834, 0.1706, 0.6263], ["N", 0.173, 0.6705, 0.6135], ["N", 0.3363, 0.0102, 0.614], ["N", 0.1716, 0.1732, 0.6137], ["N", 0.3375, 0.5006, 0.6139], ["N", 0.5033, 0.8365, 0.6132], ["N", 0.5042, 0.3387, 0.6136], ["N", 0.6747, 0.6752, 0.6107], ["N", 0.8388, 0.0048, 0.6134], ["N", 0.6679, 0.1711, 0.6117], ["N", 0.8345, 0.5037, 0.6135], ["N", 0.0073, 0.8409, 0.6125], ["N", 0.0026, 0.3377, 0.6128], ["Ga", 0.1677, 0.6672, 0.5698], ["Ga", 0.3336, 0.0024, 0.5702], ["Ga", 0.168, 0.1677, 0.5702], ["Ga", 0.3334, 0.4995, 0.5699], ["Ga", 0.5002, 0.8336, 0.5695], ["Ga", 0.4998, 0.3329, 0.57], ["Ga", 0.6676, 0.6677, 0.5682], ["Ga", 0.8346, 0.0006, 0.5696], ["Ga", 0.6668, 0.1674, 0.5689], ["Ga", 0.833, 0.4999, 0.5695], ["Ga", 0.0014, 0.835, 0.5693], ["Ga", 0.0007, 0.3338, 0.5695], ["N", 0.0, 0.5, 0.5551], ["N", 0.1667, 0.8333, 0.5551], ["N", 0.0, 0.0, 0.5551], ["N", 0.1667, 0.3333, 0.5551], ["N", 0.3333, 0.6667, 0.5551], ["N", 0.3333, 0.1667, 0.5551], ["N", 0.5, 0.5, 0.5551], ["N", 0.6667, 0.8333, 0.5551], ["N", 0.5, 0.0, 0.5551], ["N", 0.6667, 0.3333, 0.5551], ["N", 0.8333, 0.6667, 0.5551], ["N", 0.8333, 0.1667, 0.5551], ["Ga", 0.0, 0.5, 0.5113], ["Ga", 0.1667, 0.8333, 0.5113], ["Ga", 0.0, 0.0, 0.5113], ["Ga", 0.1667, 0.3333, 0.5113], ["Ga", 0.3333, 0.6667, 0.5113], ["Ga", 0.3333, 0.1667, 0.5113], ["Ga", 0.5, 0.5, 0.5113], ["Ga", 0.6667, 0.8333, 0.5113], ["Ga", 0.5, 0.0, 0.5113], ["Ga", 0.6667, 0.3333, 0.5113], ["Ga", 0.8333, 0.6667, 0.5113], ["Ga", 0.8333, 0.1667, 0.5113], ["N", 0.1667, 0.6667, 0.497], ["N", 0.3333, 1.0, 0.497], ["N", 0.1667, 0.1667, 0.497], ["N", 0.3333, 0.5, 0.497], ["N", 0.5, 0.8333, 0.497], ["N", 0.5, 0.3333, 0.497], ["N", 0.6667, 0.6667, 0.497], ["N", 0.8333, 1.0, 0.497], ["N", 0.6667, 0.1667, 0.497], ["N", 0.8333, 0.5, 0.497], ["N", 0.0, 0.8333, 0.497], ["N", 1.0, 0.3333, 0.497], ["Ga", 0.1667, 0.6667, 0.4532], ["Ga", 0.3333, 1.0, 0.4532], ["Ga", 0.1667, 0.1667, 0.4532], ["Ga", 0.3333, 0.5, 0.4532], ["Ga", 0.5, 0.8333, 0.4532], ["Ga", 0.5, 0.3333, 0.4532], ["Ga", 0.6667, 0.6667, 0.4532], ["Ga", 0.8333, 1.0, 0.4532], ["Ga", 0.6667, 0.1667, 0.4532], ["Ga", 0.8333, 0.5, 0.4532], ["Ga", 0.0, 0.8333, 0.4532], ["Ga", 1.0, 0.3333, 0.4532], ["N", 0.0, 0.5, 0.4389], ["N", 0.1667, 0.8333, 0.4389], ["N", 0.0, 0.0, 0.4389], ["N", 0.1667, 0.3333, 0.4389], ["N", 0.3333, 0.6667, 0.4389], ["N", 0.3333, 0.1667, 0.4389], ["N", 0.5, 0.5, 0.4389], ["N", 0.6667, 0.8333, 0.4389], ["N", 0.5, 0.0, 0.4389], ["N", 0.6667, 0.3333, 0.4389], ["N", 0.8333, 0.6667, 0.4389], ["N", 0.8333, 0.1667, 0.4389], ["Ga", 0.0, 0.5, 0.3951], ["Ga", 0.1667, 0.8333, 0.3951], ["Ga", 0.0, 0.0, 0.3951], ["Ga", 0.1667, 0.3333, 0.3951], ["Ga", 0.3333, 0.6667, 0.3951], ["Ga", 0.3333, 0.1667, 0.3951], ["Ga", 0.5, 0.5, 0.3951], ["Ga", 0.6667, 0.8333, 0.3951], ["Ga", 0.5, 0.0, 0.3951], ["Ga", 0.6667, 0.3333, 0.3951], ["Ga", 0.8333, 0.6667, 0.3951], ["Ga", 0.8333, 0.1667, 0.3951], ["N", 0.1667, 0.6667, 0.3808], ["N", 0.3333, 1.0, 0.3808], ["N", 0.1667, 0.1667, 0.3808], ["N", 0.3333, 0.5, 0.3808], ["N", 0.5, 0.8333, 0.3808], ["N", 0.5, 0.3333, 0.3808], ["N", 0.6667, 0.6667, 0.3808], ["N", 0.8333, 1.0, 0.3808], ["N", 0.6667, 0.1667, 0.3808], ["N", 0.8333, 0.5, 0.3808], ["N", 0.0, 0.8333, 0.3808], ["N", 1.0, 0.3333, 0.3808], ["H", 0.3333, 1.0, 0.358], ["H", 0.1667, 0.1667, 0.358], ["H", 0.3333, 0.5, 0.358], ["H", 0.5, 0.8333, 0.358], ["H", 0.6667, 0.6667, 0.358], ["H", 0.6667, 0.1667, 0.358], ["H", 0.8333, 0.5, 0.358], ["H", 0.0, 0.8333, 0.358], ["H", 1.0, 0.3333, 0.358], ["Ga", 0.9999, 0.4969, 0.9993], ["Ga", 0.1628, 0.8287, 0.9988], ["Ga", 0.998, 0.9955, 0.0064], ["Ga", 0.1595, 0.3298, 0.9982], ["Ga", 0.3319, 0.6646, 0.0018], ["Ga", 0.3262, 0.1607, 0.0012], ["Ga", 0.4943, 0.4926, 0.002], ["Ga", 0.6681, 0.8289, 0.9994], ["Ga", 0.4959, 0.9936, 0.9982], ["Ga", 0.6652, 0.3262, 0.9995], ["Ga", 0.828, 0.6593, 0.0006], ["Ga", 0.8309, 0.1577, 0.001], ["N", 0.163, 0.664, 0.0145], ["N", 0.3317, 0.996, 0.0139], ["N", 0.1649, 0.1679, 0.0159], ["N", 0.3284, 0.4957, 0.0144], ["N", 0.5034, 0.8326, 0.0138], ["N", 0.4976, 0.3257, 0.0138], ["N", 0.662, 0.6606, 0.0146], ["N", 0.8292, 0.9926, 0.0162], ["N", 0.6621, 0.1589, 0.0138], ["N", 0.8309, 0.4936, 0.014], ["N", 0.9957, 0.8236, 0.0154], ["N", 0.9945, 0.3287, 0.0142], ["Ga", 0.1657, 0.6664, 0.058], ["Ga", 0.3335, 0.9992, 0.0577], ["Ga", 0.1675, 0.1685, 0.0589], ["Ga", 0.3322, 0.4992, 0.0581], ["Ga", 0.5013, 0.8341, 0.0577], ["Ga", 0.5002, 0.3321, 0.058], ["Ga", 0.6665, 0.6666, 0.0582], ["Ga", 0.8318, 0.999, 0.0592], ["Ga", 0.6657, 0.1654, 0.0576], ["Ga", 0.8334, 0.499, 0.0577], ["Ga", 0.9998, 0.8307, 0.0587], ["Ga", 0.9997, 0.3331, 0.0577], ["N", 0.0, 0.5, 0.0724], ["N", 0.1667, 0.8333, 0.0724], ["N", 0.0, 0.0, 0.0724], ["N", 0.1667, 0.3333, 0.0724], ["N", 0.3333, 0.6667, 0.0724], ["N", 0.3333, 0.1667, 0.0724], ["N", 0.5, 0.5, 0.0724], ["N", 0.6667, 0.8333, 0.0724], ["N", 0.5, 0.0, 0.0724], ["N", 0.6667, 0.3333, 0.0724], ["N", 0.8333, 0.6667, 0.0724], ["N", 0.8333, 0.1667, 0.0724], ["Ga", 0.0, 0.5, 0.1162], ["Ga", 0.1667, 0.8333, 0.1162], ["Ga", 0.0, 0.0, 0.1162], ["Ga", 0.1667, 0.3333, 0.1162], ["Ga", 0.3333, 0.6667, 0.1162], ["Ga", 0.3333, 0.1667, 0.1162], ["Ga", 0.5, 0.5, 0.1162], ["Ga", 0.6667, 0.8333, 0.1162], ["Ga", 0.5, 0.0, 0.1162], ["Ga", 0.6667, 0.3333, 0.1162], ["Ga", 0.8333, 0.6667, 0.1162], ["Ga", 0.8333, 0.1667, 0.1162], ["N", 0.1667, 0.6667, 0.1305], ["N", 0.3333, 1.0, 0.1305], ["N", 0.1667, 0.1667, 0.1305], ["N", 0.3333, 0.5, 0.1305], ["N", 0.5, 0.8333, 0.1305], ["N", 0.5, 0.3333, 0.1305], ["N", 0.6667, 0.6667, 0.1305], ["N", 0.8333, 1.0, 0.1305], ["N", 0.6667, 0.1667, 0.1305], ["N", 0.8333, 0.5, 0.1305], ["N", 0.0, 0.8333, 0.1305], ["N", 1.0, 0.3333, 0.1305], ["Ga", 0.1667, 0.6667, 0.1742], ["Ga", 0.3333, 1.0, 0.1742], ["Ga", 0.1667, 0.1667, 0.1742], ["Ga", 0.3333, 0.5, 0.1742], ["Ga", 0.5, 0.8333, 0.1742], ["Ga", 0.5, 0.3333, 0.1742], ["Ga", 0.6667, 0.6667, 0.1742], ["Ga", 0.8333, 1.0, 0.1742], ["Ga", 0.6667, 0.1667, 0.1742], ["Ga", 0.8333, 0.5, 0.1742], ["Ga", 0.0, 0.8333, 0.1742], ["Ga", 1.0, 0.3333, 0.1742], ["N", 0.0, 0.5, 0.1886], ["N", 0.1667, 0.8333, 0.1886], ["N", 0.0, 0.0, 0.1886], ["N", 0.1667, 0.3333, 0.1886], ["N", 0.3333, 0.6667, 0.1886], ["N", 0.3333, 0.1667, 0.1886], ["N", 0.5, 0.5, 0.1886], ["N", 0.6667, 0.8333, 0.1886], ["N", 0.5, 0.0, 0.1886], ["N", 0.6667, 0.3333, 0.1886], ["N", 0.8333, 0.6667, 0.1886], ["N", 0.8333, 0.1667, 0.1886], ["Ga", 0.0, 0.5, 0.2323], ["Ga", 0.1667, 0.8333, 0.2323], ["Ga", 0.0, 0.0, 0.2323], ["Ga", 0.1667, 0.3333, 0.2323], ["Ga", 0.3333, 0.6667, 0.2323], ["Ga", 0.3333, 0.1667, 0.2323], ["Ga", 0.5, 0.5, 0.2323], ["Ga", 0.6667, 0.8333, 0.2323], ["Ga", 0.5, 0.0, 0.2323], ["Ga", 0.6667, 0.3333, 0.2323], ["Ga", 0.8333, 0.6667, 0.2323], ["Ga", 0.8333, 0.1667, 0.2323], ["N", 0.1667, 0.6667, 0.2466], ["N", 0.3333, 1.0, 0.2466], ["N", 0.1667, 0.1667, 0.2466], ["N", 0.3333, 0.5, 0.2466], ["N", 0.5, 0.8333, 0.2466], ["N", 0.5, 0.3333, 0.2466], ["N", 0.6667, 0.6667, 0.2466], ["N", 0.8333, 1.0, 0.2466], ["N", 0.6667, 0.1667, 0.2466], ["N", 0.8333, 0.5, 0.2466], ["N", 0.0, 0.8333, 0.2466], ["N", 1.0, 0.3333, 0.2466], ["H", 0.3333, 1.0, 0.2695], ["H", 0.1667, 0.1667, 0.2695], ["H", 0.3333, 0.5, 0.2695], ["H", 0.5, 0.8333, 0.2695], ["H", 0.6667, 0.6667, 0.2695], ["H", 0.6667, 0.1667, 0.2695], ["H", 0.8333, 0.5, 0.2695], ["H", 0.0, 0.8333, 0.2695], ["H", 1.0, 0.3333, 0.2695], ["Zr", 0.4415, 0.9631, 0.8633], ["Zr", 0.1509, 0.3417, 0.7778], ["O", 0.9521, 0.6252, 0.8987], ["Zr", 0.1775, 0.2026, 0.699], ["O", 0.9363, 0.1398, 0.7154], ["O", 0.3988, 0.2505, 0.9059], ["O", 0.9245, 0.3691, 0.7327], ["O", 0.6971, 0.8136, 0.9578], ["O", 0.3859, 0.4683, 0.7049], ["Zr", 0.5666, 0.5601, 0.8099], ["O", 0.5154, 0.0179, 0.667], ["N", 0.1731, 0.2146, 0.8095], ["O", 0.9686, 0.5523, 0.829], ["O", 0.9872, 0.493, 0.6677], ["O", 0.6894, 0.7125, 0.847], ["O", 0.8237, 0.8385, 0.7113], ["Si", 0.1375, 0.9727, 0.8805], ["O", 0.1955, 0.2826, 0.741], ["O", 0.6911, 0.5904, 0.714], ["O", 0.3695, 0.4967, 0.7985], ["Si", 0.9913, 0.428, 0.841], ["O", 0.3452, 0.8245, 0.8321], ["O", 0.1238, 0.4301, 0.8238], ["O", 0.3245, 0.5726, 0.8592], ["Zr", 0.8374, 0.4969, 0.9318], ["O", 0.4116, 0.3651, 0.8473], ["O", 0.1791, 0.5645, 0.7768], ["O", 0.2761, 0.1463, 0.9595], ["O", 0.381, 0.1165, 0.7729], ["N", 0.1728, 0.8633, 0.9566], ["Zr", 0.8184, 0.1572, 0.8684], ["O", 0.7677, 0.588, 0.7875], ["Zr", 0.3176, 0.6456, 0.8149], ["Zr", 0.0154, 0.0059, 0.8205], ["Si", 0.7226, 0.6981, 0.6847], ["N", 0.1516, 0.3371, 0.9563], ["N", 0.6752, 0.4974, 0.904], ["O", 0.9667, 0.8961, 0.7763], ["O", 0.0037, 0.9829, 0.9655], ["O", 0.6448, 0.3022, 0.6709], ["Si", 0.6474, 0.1574, 0.6798], ["O", 0.2622, 0.9308, 0.8871], ["O", 0.1635, 0.0264, 0.7216], ["O", 0.0321, 0.0225, 0.67], ["O", 0.8551, 0.3236, 0.9154], ["Zr", 0.3388, 0.1763, 0.8158], ["O", 0.6903, 0.4765, 0.8435], ["Si", 0.6739, 0.8469, 0.8346], ["O", 0.5235, 0.3568, 0.7938], ["Zr", 0.8001, 0.1929, 0.754], ["O", 0.7846, 0.7815, 0.9049], ["O", 0.9782, 0.1391, 0.8543], ["O", 0.7929, 0.059, 0.9073], ["O", 0.1683, 0.8364, 0.6679], ["Zr", 0.3146, 0.3324, 0.9341], ["O", 0.8106, 0.1097, 0.9609], ["O", 0.6919, 0.9512, 0.7483], ["Zr", 0.8244, 0.6581, 0.8733], ["Zr", 0.8643, 0.956, 0.931], ["Zr", 0.5379, 0.3171, 0.8759], ["O", 0.4349, 0.8122, 0.895], ["O", 0.5319, 0.3093, 0.7333], ["Zr", 0.9714, 0.3408, 0.6915], ["O", 0.6633, 0.1217, 0.7147], ["O", 0.2366, 0.8108, 0.7533], ["N", 0.0777, 0.0005, 0.9133], ["N", 0.3454, 0.2331, 0.6727], ["O", 0.6075, 0.1439, 0.8905], ["O", 0.3713, 0.6567, 0.6675], ["O", 0.4479, 0.5808, 0.9109], ["O", 0.9998, 0.7551, 0.7329], ["O", 0.1991, 0.1093, 0.8578], ["Zr", 0.762, 0.9886, 0.7007], ["O", 0.5951, 0.5558, 0.6644], ["Zr", 0.0409, 0.86, 0.6923], ["O", 0.3353, 0.7062, 0.9624], ["O", 0.6937, 0.8222, 0.6675], ["Si", 0.1419, 0.994, 0.9471], ["Si", 0.5334, 0.2554, 0.766], ["O", 0.0041, 0.5049, 0.9573], ["Zr", 0.8229, 0.7244, 0.7512], ["N", 0.8017, 0.1661, 0.6681], ["Si", 0.2629, 0.6831, 0.7515], ["Zr", 0.0706, 0.4074, 0.9241], ["Zr", 0.3079, 0.8166, 0.9343], ["Si", 0.3833, 0.6118, 0.7002], ["O", 0.8291, 0.2962, 0.8349], ["O", 0.648, 0.9621, 0.8531], ["O", 0.1984, 0.3389, 0.8993], ["Zr", 0.1938, 0.3184, 0.8538], ["O", 0.683, 0.3087, 0.958], ["O", 0.4217, 0.7539, 0.7671], ["O", 0.7934, 0.6203, 0.9595], ["O", 0.9469, 0.2201, 0.7821], ["O", 0.4706, 0.1466, 0.8444], ["O", 0.6261, 0.6959, 0.7684], ["Si", 0.3605, 0.6391, 0.8925], ["Zr", 0.6326, 0.6251, 0.9322], ["O", 0.8093, 0.9369, 0.8151], ["O", 0.4923, 0.9939, 0.9544], ["Zr", 0.6807, 0.1464, 0.9347], ["O", 0.9998, 0.8623, 0.8593], ["N", 0.6822, 0.2603, 0.7773], ["Zr", 0.5171, 0.3888, 0.6949], ["O", 0.2169, 0.6063, 0.9106], ["O", 0.8612, 0.7124, 0.6669], ["O", 0.1818, 0.9744, 0.8075], ["O", 0.129, 0.3232, 0.6703], ["O", 0.5278, 0.7419, 0.7164], ["Si", 0.5698, 0.789, 0.7516], ["O", 0.255, 0.6072, 0.7203], ["Zr", 0.7694, 0.4261, 0.8076], ["O", 0.0199, 0.3817, 0.8736], ["O", 0.5312, 0.7422, 0.8171], ["O", 0.4827, 0.4708, 0.9605], ["Zr", 0.1631, 0.9367, 0.7611]]}, "structure_after_r2scan": {"lattice_angstrom": [[9.567, 5.524, 0.0], [-9.567, 5.524, 0.0], [0.0, 0.0, 44.715]], "sites_fractional": [["Ga", 0.0025, 0.5058, 0.627], ["Ga", 0.1729, 0.8387, 0.6271], ["Ga", 0.0069, 0.0072, 0.628], ["Ga", 0.1663, 0.3363, 0.6283], ["Ga", 0.3383, 0.6685, 0.6282], ["Ga", 0.3364, 0.1779, 0.6321], ["Ga", 0.511, 0.5109, 0.6257], ["Ga", 0.6707, 0.8366, 0.626], ["Ga", 0.4991, 0.0031, 0.6259], ["Ga", 0.6677, 0.3355, 0.6271], ["Ga", 0.8394, 0.6746, 0.6252], ["Ga", 0.8325, 0.17, 0.6262], ["N", 0.1728, 0.6705, 0.6135], ["N", 0.3353, 0.01, 0.6138], ["N", 0.1707, 0.1732, 0.6137], ["N", 0.3368, 0.5007, 0.614], ["N", 0.5028, 0.8364, 0.6133], ["N", 0.5039, 0.3392, 0.6136], ["N", 0.6742, 0.6755, 0.6107], ["N", 0.8382, 0.0046, 0.6134], ["N", 0.6669, 0.1711, 0.6116], ["N", 0.8335, 0.5037, 0.6134], ["N", 0.0064, 0.8407, 0.6125], ["N", 0.0016, 0.3374, 0.6127], ["Ga", 0.1678, 0.6673, 0.5698], ["Ga", 0.3333, 0.0024, 0.5701], ["Ga", 0.1679, 0.1677, 0.5702], ["Ga", 0.3332, 0.4994, 0.5699], ["Ga", 0.5002, 0.8336, 0.5695], ["Ga", 0.4998, 0.3329, 0.57], ["Ga", 0.6676, 0.6678, 0.5682], ["Ga", 0.8346, 0.0007, 0.5696], ["Ga", 0.6667, 0.1674, 0.5688], ["Ga", 0.8329, 0.4999, 0.5694], ["Ga", 0.0013, 0.8351, 0.5693], ["Ga", 0.0006, 0.3337, 0.5695], ["N", 0.0, 0.5, 0.5551], ["N", 0.1667, 0.8333, 0.5551], ["N", 0.0, 0.0, 0.5551], ["N", 0.1667, 0.3333, 0.5551], ["N", 0.3333, 0.6667, 0.5551], ["N", 0.3333, 0.1667, 0.5551], ["N", 0.5, 0.5, 0.5551], ["N", 0.6667, 0.8333, 0.5551], ["N", 0.5, 0.0, 0.5551], ["N", 0.6667, 0.3333, 0.5551], ["N", 0.8333, 0.6667, 0.5551], ["N", 0.8333, 0.1667, 0.5551], ["Ga", 0.0, 0.5, 0.5113], ["Ga", 0.1667, 0.8333, 0.5113], ["Ga", 0.0, 0.0, 0.5113], ["Ga", 0.1667, 0.3333, 0.5113], ["Ga", 0.3333, 0.6667, 0.5113], ["Ga", 0.3333, 0.1667, 0.5113], ["Ga", 0.5, 0.5, 0.5113], ["Ga", 0.6667, 0.8333, 0.5113], ["Ga", 0.5, 0.0, 0.5113], ["Ga", 0.6667, 0.3333, 0.5113], ["Ga", 0.8333, 0.6667, 0.5113], ["Ga", 0.8333, 0.1667, 0.5113], ["N", 0.1667, 0.6667, 0.497], ["N", 0.3333, 1.0, 0.497], ["N", 0.1667, 0.1667, 0.497], ["N", 0.3333, 0.5, 0.497], ["N", 0.5, 0.8333, 0.497], ["N", 0.5, 0.3333, 0.497], ["N", 0.6667, 0.6667, 0.497], ["N", 0.8333, 1.0, 0.497], ["N", 0.6667, 0.1667, 0.497], ["N", 0.8333, 0.5, 0.497], ["N", 0.0, 0.8333, 0.497], ["N", 1.0, 0.3333, 0.497], ["Ga", 0.1667, 0.6667, 0.4532], ["Ga", 0.3333, 1.0, 0.4532], ["Ga", 0.1667, 0.1667, 0.4532], ["Ga", 0.3333, 0.5, 0.4532], ["Ga", 0.5, 0.8333, 0.4532], ["Ga", 0.5, 0.3333, 0.4532], ["Ga", 0.6667, 0.6667, 0.4532], ["Ga", 0.8333, 1.0, 0.4532], ["Ga", 0.6667, 0.1667, 0.4532], ["Ga", 0.8333, 0.5, 0.4532], ["Ga", 0.0, 0.8333, 0.4532], ["Ga", 1.0, 0.3333, 0.4532], ["N", 0.0, 0.5, 0.4389], ["N", 0.1667, 0.8333, 0.4389], ["N", 0.0, 0.0, 0.4389], ["N", 0.1667, 0.3333, 0.4389], ["N", 0.3333, 0.6667, 0.4389], ["N", 0.3333, 0.1667, 0.4389], ["N", 0.5, 0.5, 0.4389], ["N", 0.6667, 0.8333, 0.4389], ["N", 0.5, 0.0, 0.4389], ["N", 0.6667, 0.3333, 0.4389], ["N", 0.8333, 0.6667, 0.4389], ["N", 0.8333, 0.1667, 0.4389], ["Ga", 0.0, 0.5, 0.3951], ["Ga", 0.1667, 0.8333, 0.3951], ["Ga", 0.0, 0.0, 0.3951], ["Ga", 0.1667, 0.3333, 0.3951], ["Ga", 0.3333, 0.6667, 0.3951], ["Ga", 0.3333, 0.1667, 0.3951], ["Ga", 0.5, 0.5, 0.3951], ["Ga", 0.6667, 0.8333, 0.3951], ["Ga", 0.5, 0.0, 0.3951], ["Ga", 0.6667, 0.3333, 0.3951], ["Ga", 0.8333, 0.6667, 0.3951], ["Ga", 0.8333, 0.1667, 0.3951], ["N", 0.1667, 0.6667, 0.3808], ["N", 0.3333, 1.0, 0.3808], ["N", 0.1667, 0.1667, 0.3808], ["N", 0.3333, 0.5, 0.3808], ["N", 0.5, 0.8333, 0.3808], ["N", 0.5, 0.3333, 0.3808], ["N", 0.6667, 0.6667, 0.3808], ["N", 0.8333, 1.0, 0.3808], ["N", 0.6667, 0.1667, 0.3808], ["N", 0.8333, 0.5, 0.3808], ["N", 0.0, 0.8333, 0.3808], ["N", 1.0, 0.3333, 0.3808], ["H", 0.3333, 1.0, 0.358], ["H", 0.1667, 0.1667, 0.358], ["H", 0.3333, 0.5, 0.358], ["H", 0.5, 0.8333, 0.358], ["H", 0.6667, 0.6667, 0.358], ["H", 0.6667, 0.1667, 0.358], ["H", 0.8333, 0.5, 0.358], ["H", 0.0, 0.8333, 0.358], ["H", 1.0, 0.3333, 0.358], ["Ga", 0.9997, 0.4968, 0.9991], ["Ga", 0.1626, 0.829, 0.9986], ["Ga", 0.9978, 0.9954, 0.0061], ["Ga", 0.1595, 0.3297, 0.9982], ["Ga", 0.3314, 0.6647, 0.0018], ["Ga", 0.3261, 0.1604, 0.0011], ["Ga", 0.4941, 0.4927, 0.0018], ["Ga", 0.6681, 0.8288, 0.9993], ["Ga", 0.4958, 0.9937, 0.9982], ["Ga", 0.6652, 0.326, 0.9992], ["Ga", 0.8276, 0.6588, 0.0003], ["Ga", 0.831, 0.1578, 0.0008], ["N", 0.1628, 0.6642, 0.0145], ["N", 0.3318, 0.9961, 0.0139], ["N", 0.1648, 0.1672, 0.0159], ["N", 0.3287, 0.496, 0.0145], ["N", 0.5033, 0.8327, 0.0138], ["N", 0.4975, 0.3256, 0.0137], ["N", 0.6621, 0.6604, 0.0145], ["N", 0.8293, 0.9927, 0.016], ["N", 0.6624, 0.1589, 0.0138], ["N", 0.8307, 0.4934, 0.0139], ["N", 0.9953, 0.8235, 0.0153], ["N", 0.9944, 0.3288, 0.0141], ["Ga", 0.1655, 0.6665, 0.0579], ["Ga", 0.3335, 0.9993, 0.0577], ["Ga", 0.1674, 0.1685, 0.0588], ["Ga", 0.3322, 0.4993, 0.058], ["Ga", 0.5013, 0.8342, 0.0577], ["Ga", 0.5002, 0.332, 0.0579], ["Ga", 0.6665, 0.6665, 0.0581], ["Ga", 0.8318, 0.9991, 0.059], ["Ga", 0.6657, 0.1654, 0.0575], ["Ga", 0.8334, 0.499, 0.0576], ["Ga", 0.9997, 0.8306, 0.0586], ["Ga", 0.9996, 0.3331, 0.0577], ["N", 0.0, 0.5, 0.0724], ["N", 0.1667, 0.8333, 0.0724], ["N", 0.0, 0.0, 0.0724], ["N", 0.1667, 0.3333, 0.0724], ["N", 0.3333, 0.6667, 0.0724], ["N", 0.3333, 0.1667, 0.0724], ["N", 0.5, 0.5, 0.0724], ["N", 0.6667, 0.8333, 0.0724], ["N", 0.5, 0.0, 0.0724], ["N", 0.6667, 0.3333, 0.0724], ["N", 0.8333, 0.6667, 0.0724], ["N", 0.8333, 0.1667, 0.0724], ["Ga", 0.0, 0.5, 0.1162], ["Ga", 0.1667, 0.8333, 0.1162], ["Ga", 0.0, 0.0, 0.1162], ["Ga", 0.1667, 0.3333, 0.1162], ["Ga", 0.3333, 0.6667, 0.1162], ["Ga", 0.3333, 0.1667, 0.1162], ["Ga", 0.5, 0.5, 0.1162], ["Ga", 0.6667, 0.8333, 0.1162], ["Ga", 0.5, 0.0, 0.1162], ["Ga", 0.6667, 0.3333, 0.1162], ["Ga", 0.8333, 0.6667, 0.1162], ["Ga", 0.8333, 0.1667, 0.1162], ["N", 0.1667, 0.6667, 0.1305], ["N", 0.3333, 1.0, 0.1305], ["N", 0.1667, 0.1667, 0.1305], ["N", 0.3333, 0.5, 0.1305], ["N", 0.5, 0.8333, 0.1305], ["N", 0.5, 0.3333, 0.1305], ["N", 0.6667, 0.6667, 0.1305], ["N", 0.8333, 1.0, 0.1305], ["N", 0.6667, 0.1667, 0.1305], ["N", 0.8333, 0.5, 0.1305], ["N", 0.0, 0.8333, 0.1305], ["N", 1.0, 0.3333, 0.1305], ["Ga", 0.1667, 0.6667, 0.1742], ["Ga", 0.3333, 1.0, 0.1742], ["Ga", 0.1667, 0.1667, 0.1742], ["Ga", 0.3333, 0.5, 0.1742], ["Ga", 0.5, 0.8333, 0.1742], ["Ga", 0.5, 0.3333, 0.1742], ["Ga", 0.6667, 0.6667, 0.1742], ["Ga", 0.8333, 1.0, 0.1742], ["Ga", 0.6667, 0.1667, 0.1742], ["Ga", 0.8333, 0.5, 0.1742], ["Ga", 0.0, 0.8333, 0.1742], ["Ga", 1.0, 0.3333, 0.1742], ["N", 0.0, 0.5, 0.1886], ["N", 0.1667, 0.8333, 0.1886], ["N", 0.0, 0.0, 0.1886], ["N", 0.1667, 0.3333, 0.1886], ["N", 0.3333, 0.6667, 0.1886], ["N", 0.3333, 0.1667, 0.1886], ["N", 0.5, 0.5, 0.1886], ["N", 0.6667, 0.8333, 0.1886], ["N", 0.5, 0.0, 0.1886], ["N", 0.6667, 0.3333, 0.1886], ["N", 0.8333, 0.6667, 0.1886], ["N", 0.8333, 0.1667, 0.1886], ["Ga", 0.0, 0.5, 0.2323], ["Ga", 0.1667, 0.8333, 0.2323], ["Ga", 0.0, 0.0, 0.2323], ["Ga", 0.1667, 0.3333, 0.2323], ["Ga", 0.3333, 0.6667, 0.2323], ["Ga", 0.3333, 0.1667, 0.2323], ["Ga", 0.5, 0.5, 0.2323], ["Ga", 0.6667, 0.8333, 0.2323], ["Ga", 0.5, 0.0, 0.2323], ["Ga", 0.6667, 0.3333, 0.2323], ["Ga", 0.8333, 0.6667, 0.2323], ["Ga", 0.8333, 0.1667, 0.2323], ["N", 0.1667, 0.6667, 0.2466], ["N", 0.3333, 1.0, 0.2466], ["N", 0.1667, 0.1667, 0.2466], ["N", 0.3333, 0.5, 0.2466], ["N", 0.5, 0.8333, 0.2466], ["N", 0.5, 0.3333, 0.2466], ["N", 0.6667, 0.6667, 0.2466], ["N", 0.8333, 1.0, 0.2466], ["N", 0.6667, 0.1667, 0.2466], ["N", 0.8333, 0.5, 0.2466], ["N", 0.0, 0.8333, 0.2466], ["N", 1.0, 0.3333, 0.2466], ["H", 0.3333, 1.0, 0.2695], ["H", 0.1667, 0.1667, 0.2695], ["H", 0.3333, 0.5, 0.2695], ["H", 0.5, 0.8333, 0.2695], ["H", 0.6667, 0.6667, 0.2695], ["H", 0.6667, 0.1667, 0.2695], ["H", 0.8333, 0.5, 0.2695], ["H", 0.0, 0.8333, 0.2695], ["H", 1.0, 0.3333, 0.2695], ["Zr", 0.4403, 0.9633, 0.8633], ["Zr", 0.1517, 0.3445, 0.7779], ["O", 0.9508, 0.6239, 0.8987], ["Zr", 0.1758, 0.2025, 0.699], ["O", 0.9361, 0.1411, 0.7151], ["O", 0.3951, 0.2464, 0.9057], ["O", 0.9161, 0.3675, 0.7315], ["O", 0.6968, 0.8138, 0.9579], ["O", 0.3843, 0.4671, 0.7047], ["Zr", 0.566, 0.5608, 0.8101], ["O", 0.5112, 0.0184, 0.6666], ["N", 0.1691, 0.2134, 0.8096], ["O", 0.964, 0.5514, 0.8296], ["O", 0.9844, 0.492, 0.6672], ["O", 0.6919, 0.7153, 0.8468], ["O", 0.8233, 0.8377, 0.7114], ["Si", 0.1365, 0.9721, 0.8804], ["O", 0.1927, 0.2843, 0.7409], ["O", 0.6909, 0.5902, 0.7139], ["O", 0.3674, 0.4962, 0.7987], ["Si", 0.9894, 0.428, 0.8411], ["O", 0.3468, 0.826, 0.8318], ["O", 0.1219, 0.4307, 0.8239], ["O", 0.3236, 0.5727, 0.8593], ["Zr", 0.8349, 0.4953, 0.9314], ["O", 0.4071, 0.3631, 0.8478], ["O", 0.1789, 0.5673, 0.7771], ["O", 0.276, 0.1462, 0.9596], ["O", 0.3767, 0.1163, 0.7728], ["N", 0.1727, 0.8627, 0.9564], ["Zr", 0.8173, 0.1574, 0.8686], ["O", 0.7638, 0.5851, 0.7877], ["Zr", 0.3173, 0.646, 0.8151], ["Zr", 0.0129, 0.004, 0.8206], ["Si", 0.7217, 0.6986, 0.6848], ["N", 0.1523, 0.3359, 0.9565], ["N", 0.6733, 0.4963, 0.9041], ["O", 0.9643, 0.8942, 0.776], ["O", 0.0036, 0.982, 0.9653], ["O", 0.6431, 0.3014, 0.6708], ["Si", 0.6438, 0.1552, 0.6798], ["O", 0.2601, 0.9294, 0.8867], ["O", 0.1605, 0.0258, 0.7215], ["O", 0.0296, 0.0218, 0.67], ["O", 0.8529, 0.3221, 0.9152], ["Zr", 0.3349, 0.1746, 0.8159], ["O", 0.6847, 0.4766, 0.8437], ["Si", 0.6743, 0.8483, 0.8344], ["O", 0.5202, 0.3548, 0.7941], ["Zr", 0.7976, 0.1933, 0.7536], ["O", 0.785, 0.781, 0.9051], ["O", 0.9757, 0.1377, 0.8547], ["O", 0.7884, 0.0552, 0.9072], ["O", 0.1657, 0.8373, 0.6676], ["Zr", 0.3147, 0.3319, 0.9339], ["O", 0.8121, 0.1122, 0.9607], ["O", 0.6914, 0.951, 0.7481], ["Zr", 0.8236, 0.6569, 0.8733], ["Zr", 0.8644, 0.9558, 0.9307], ["Zr", 0.5343, 0.3157, 0.8759], ["O", 0.433, 0.8116, 0.8951], ["O", 0.5273, 0.3095, 0.7334], ["Zr", 0.9682, 0.3401, 0.6909], ["O", 0.6594, 0.1186, 0.7145], ["O", 0.238, 0.8134, 0.7526], ["N", 0.0779, 0.0012, 0.9133], ["N", 0.3436, 0.2338, 0.6726], ["O", 0.6066, 0.143, 0.8906], ["O", 0.3686, 0.6559, 0.6676], ["O", 0.4474, 0.5808, 0.9108], ["O", 0.9987, 0.7537, 0.733], ["O", 0.197, 0.1078, 0.8577], ["Zr", 0.7627, 0.9885, 0.7009], ["O", 0.5939, 0.5565, 0.6643], ["Zr", 0.0387, 0.8587, 0.6923], ["O", 0.3334, 0.7037, 0.9624], ["O", 0.6937, 0.8234, 0.6675], ["Si", 0.142, 0.9937, 0.9469], ["Si", 0.5294, 0.255, 0.7661], ["O", 0.0029, 0.5033, 0.9572], ["Zr", 0.8215, 0.7199, 0.7516], ["N", 0.798, 0.164, 0.6679], ["Si", 0.2631, 0.685, 0.7517], ["Zr", 0.0688, 0.4051, 0.9243], ["Zr", 0.308, 0.8151, 0.9346], ["Si", 0.3819, 0.6109, 0.7004], ["O", 0.8278, 0.2948, 0.8348], ["O", 0.6474, 0.9626, 0.8529], ["O", 0.1965, 0.338, 0.8995], ["Zr", 0.1915, 0.3178, 0.8538], ["O", 0.6816, 0.3073, 0.9579], ["O", 0.4221, 0.755, 0.7671], ["O", 0.7933, 0.6198, 0.9594], ["O", 0.9471, 0.2296, 0.7816], ["O", 0.4689, 0.1461, 0.8443], ["O", 0.6254, 0.6956, 0.7682], ["Si", 0.3593, 0.6386, 0.8926], ["Zr", 0.632, 0.6257, 0.9322], ["O", 0.8079, 0.9387, 0.8143], ["O", 0.4924, 0.9927, 0.9548], ["Zr", 0.6789, 0.1446, 0.9346], ["O", 0.9982, 0.8614, 0.8595], ["N", 0.6786, 0.2598, 0.7771], ["Zr", 0.5171, 0.3892, 0.6947], ["O", 0.2155, 0.6039, 0.9107], ["O", 0.8599, 0.7127, 0.6667], ["O", 0.1788, 0.9732, 0.8075], ["O", 0.126, 0.322, 0.67], ["O", 0.527, 0.7401, 0.7164], ["Si", 0.5696, 0.789, 0.7515], ["O", 0.2548, 0.6066, 0.7207], ["Zr", 0.7637, 0.4221, 0.8081], ["O", 0.0181, 0.3811, 0.8735], ["O", 0.5312, 0.7416, 0.8171], ["O", 0.4821, 0.4716, 0.9604], ["Zr", 0.1613, 0.9367, 0.7609]]}, "definitions": "The barrier for holes is the channel's valence edge less the insulator's, and that for electrons is the insulator's conduction edge less the channel's. By our own rule, the glass's valence edge passes over one filled level for every 20 anions, which in oxides usually puts it 0.2 to 0.7 eV under the highest, and with nitrogen can put it further. Its conduction edge passes over up to as many empty levels that are spread over fewer than ten atoms.", "run_times": ["r²SCAN and HSE06 on the channel's crystal (4 atoms): 11 s on 16 vCPUs (Intel Xeon).", "melt, quench and vibrations of the glass with PET-MAD, 6 runs (105 atoms): 953 to 1,936 s each on 4 vCPUs (AMD EPYC, Intel Xeon).", "r²SCAN relaxation of the glass in the DFT code, 6 runs (105 atoms): 197 to 907 s each on 16 vCPUs (AMD EPYC, Intel Xeon).", "levels of the glass in the DFT code, once with HSE06 and twice with dielectric-dependent PBE0, 6 runs (105 atoms): 199 to 550 s each on 16 vCPUs (AMD EPYC, Intel Xeon).", "melt and quench of the insulator on the channel with PET-MAD, 10 runs (284 atoms): 659 to 1,683 s each on 16 vCPUs (AMD EPYC, Intel Xeon).", "r²SCAN relaxation of the stack in the DFT code, 10 runs (374 atoms): 329 to 1,297 s each on 16 vCPUs (Intel Xeon)."]}